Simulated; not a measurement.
{"formula": "Y2Mg2Ru", "space_group": "I4/mmm", "property": "relaxed structure and formation energy", "method": {"name": "r²SCAN", "program": "dft", "known_error": "On alloys and other crystals with few anions or none in our tests, it missed measured formation enthalpies by 0.05 eV per atom and volumes by 1.5% on average. Its competing phases and elements may have used one too. Put on one zero, their energies agreed within 0.13 meV per atom in nine of ten, but about one magnetic run in fifty ended in another state."}, "notes": ["A learned potential took the relaxation's first steps, and DFT finished it. No distortion of lower symmetry was looked for, except any that an order of spins or orbitals brings, so the crystal may be unstable against one.", "The hull is built from a list of measured and predicted phases of these elements, in the same method. Most of those were relaxed by a learned potential and then loosely by DFT, which in a few left the potential's cell as it was.", "In our tests the cohesive energies of 22 transition metals missed by 0.4 eV per atom on average, and a compound carries its elements' errors in proportion.", "The states at the Fermi level are averaged over about 0.1 eV.", "Our list of phases has no other structure of this formula, so none was compared."], "structure": {"cell": {"a": 3.432, "c": 20.249}, "sites": [["Y", "4e", 0, 0, 0.4191], ["Mg", "4e", 0, 0, 0.2035], ["Ru", "2a", 0, 0, 0]], "relaxed_in": "r²SCAN", "before_relaxation": {"source": "a calculated one from the Open Quantum Materials Database", "space_group": "I4/mmm", "cell": {"a": 3.427, "c": 20.298}, "sites": [["Y", "4e", 0, 0, 0.4186], ["Mg", "4e", 0, 0, 0.203], ["Ru", "2a", 0, 0, 0]]}}, "values": {"formation_energy_eV_per_atom": -0.246, "energy_above_hull_meV_per_atom": 0, "cohesive_energy_eV_per_atom": 3.84, "band_gap_eV": 0.0, "states_at_fermi_level_per_eV_per_atom": 0.47, "unenhanced_sommerfeld_coefficient_mJ_per_K2_per_mol_of_atoms": 1.12, "density_g_per_cm3": 4.56, "volume_Å3_per_atom": 23.85, "magnetic_order": "none", "dimensions_of_bonding": 3, "is_polar": false, "nearest_neighbours_Å": {"Y–Ru": 2.93, "Mg–Mg": 3.07}, "neighbours": {"Y": "4 Ru at 2.93 Å, 5 Y (1 at 3.28 and 4 at 3.43 Å) and 4 Mg at 3.47 Å", "Mg": "8 Mg (4 at 3.07 and 4 at 3.43 Å) and 4 Y at 3.47 Å [cuboctahedron]", "Ru": "8 Y at 2.93 Å [cube]"}, "shortest_distances_of_other_pairs_Å": {"Ru–Ru": 3.43}, "lowest_mixture_of_other_formulas": [{"formula": "Y2Mg3Ru", "space_group": "P4/mmm", "share_of_atoms": 0.6, "formation_energy_eV_per_atom": -0.208, "structure_is_by_analogy": true}, {"formula": "Y2MgRu", "space_group": "P4/mmm", "share_of_atoms": 0.4, "formation_energy_eV_per_atom": -0.285, "structure_is_by_analogy": true}], "energy_above_that_mixture_meV_per_atom": -8}, "notes_on_the_results": {"notes": ["The formation energy is relative to hcp Y (ferromagnetic in r²SCAN, unlike the real metal; the moments lower it by about 40 meV per atom), hcp Mg and hcp Ru.", "The relaxed crystal is itself among the listed phases, one built by analogy with a form of Er₂Mg₂Ru.", "No lower state came from starting with parallel spins."]}, "run_times": {"relaxation_and_ground_state": ["The learned potential PET-MAD, first guess at the structure, which DFT may not use (5 atoms): 13 s on 4 vCPUs (Intel Xeon).", "r²SCAN single point, 5 runs (5 atoms): from 5 s (256 k-points, light settings) to 16 s (256 k-points, spin-polarised, light settings) on 4 vCPUs (AMD EPYC), summing to 49 s.", "r²SCAN relaxation (5 atoms, 324 k-points, 6 steps): 12 s on 4 vCPUs (AMD EPYC).", "r²SCAN single point with band energies (5 atoms, 400 k-points, bands at 198 k-points): 14 s on 4 vCPUs (AMD EPYC).", "Together these used 5.9 vCPU-minutes."]}}